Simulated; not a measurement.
{"formula": "Y2MgZn3", "space_group": "P-3m1", "property": "optical response and colour of a metal", "method": {"name": "r²SCAN", "program": "dft", "known_error": "In our tests on 21 metals, its reflectance near 633 nm missed the measured one by 4 percentage points in the median, but by 19 to 28 in copper, TiN and AuAl₂, and in an earlier test by 38 in VN."}, "notes": ["The spectrum is that of independent particles, without local fields or spin–orbit coupling. The free electrons' damping isn't calculated, but taken as 0.1 eV. The transitions between bands are smeared by 0.1 eV, and their lifetimes, which would smooth peaks and dips, are left out.", "A reflectance is a flat surface's at normal incidence, and the colour is that of its mirror reflection in daylight. They and ε are means over polarisations. The film is free-standing and has that mean ε, and the sunlight is AM1.5G. The sphere is far smaller than the wavelength, and a value for a range is a mean over photon energy. The dip is the lowest clear local minimum from 390 to 750 nm, and its place is only rough.", "The lowest plasmon is taken as the first energy at which ε₁ rises through zero with an ε₂ under 2, or under 5 if that zero is sharp. The strongest peak of energy loss can lie far higher. Over 8 eV ε₁ often grazes zero, so the plasmon can be many eV wide, and another zero could have counted. Its energy hasn't been tested against measurement."], "values": {"unscreened_plasma_energy_of_free_electrons_eV": 3.21, "least_unscreened_plasma_energy_over_polarisations_eV": 3.02, "polarisation_of_plasmon_and_onset": "along c", "lowest_plasmon_eV": 12.9, "interband_onset_eV": null, "reflectance_percent": {"450 nm": 53, "550 nm": 52, "633 nm": 53, "650 nm": 52}, "permittivity_at_633_nm": {"ε1": 0.96, "ε2": 20}, "dip_in_reflectance": {"wavelength_nm": 690, "reflectance_percent": 51}, "interband_ε2": {"0.5 eV": 93, "0.75 eV": 44, "1 eV": 33, "1.25 eV": 22, "1.5 eV": 18, "2 eV": 20, "3 eV": 15, "5 eV": 4.6}, "colour_CIELAB": {"L*": 78, "a*": 1, "b*": -1, "C*": 1}, "sunlight_absorbed_by_an_opaque_piece_percent": 41, "daylight_through_a_10_nm_film_percent": 25, "width_of_hyperbolic_range_eV": 0.0, "absorption_of_a_small_sphere_in_water_um2_per_um3": {"400 to 700 nm": 15, "700 to 1350 nm": 6.6}, "mean_interband_ε2_from_800_to_2500_nm": 37}, "structure": {"cell": {"a": 4.876, "c": 12.088}, "sites": [["Y", "1a", 0, 0, 0], ["Y", "1b", 0, 0, 0.5], ["Y", "2d", "1/3", "2/3", 0.179], ["Mg", "2d", "1/3", "2/3", 0.6632], ["Zn", "2c", 0, 0, 0.2548], ["Zn", "2d", "1/3", "2/3", 0.4211], ["Zn", "2d", "1/3", "2/3", 0.9139]], "relaxed_in": "r²SCAN", "starting_structure": "a calculated one from the Alexandria database"}, "ground_state": {"method": "r²SCAN", "program": "dft", "energy_above_hull_meV_per_atom": 33, "magnetic_order": "none"}, "notes_on_the_results": {"notes": ["The free electrons' plasma energy is 3.21 eV (3.0 across c and 3.6 along c). The plasmon is given for light polarised along c, where the crystal conducts best. With the transitions between bands, the lowest plasmon lies at 12.90 eV, where that polarisation's ε₁ rises through zero and ε₂, with the free electrons' part, is 0.34.", "For light polarised along c, the ε₂ of the transitions between bands is already over 1 at 0.3 eV, the lowest energy that is looked at, so no onset is given. A clear window, in which it stays under 1 just above the plasmon, is looked for only where the plasmon lies under 5 eV.", "At 633 nm, by axis, ε is 2.4 + 21i across c and −2.0 + 17i along c.", "The absorption of a small sphere of it in water has no strong, clear peak between 0.5 and 5 eV, but rises to 115 μm² per μm³ by 5 eV. The sphere's plasmon needs ε₁ near −3.5 and a small ε₂.", "From 1.52 eV to 2.04 eV, ε₁ is negative for one polarisation and positive for another, and that is the widest of several such stretches. But to count as hyperbolic it has to be larger in size than ε₂ in both, and no such range is 0.05 eV wide. Within that stretch it comes nearest at 1.80 eV, where ε is 3.7 + 17i across c and −3.6 + 18i along c."]}, "run_times": {"this_property": ["r²SCAN single point with independent-particle optics (12 atoms, 243 k-points, 161 bands, k·p interpolation between the k-points): 99 s on 4 vCPUs (AMD EPYC)."]}}